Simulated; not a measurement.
{"formula": "Hf2NbZn2", "space_group": "C2/m", "property": "electric field gradients and quadrupole couplings", "method": {"name": "r²SCAN", "program": "dft", "known_error": "In our tests on 74 crystals, 83 quadrupole couplings of various elements lay typically 10% from the measured ones, and within 25% four times in five, though small ones can be far off."}, "notes": ["The gradients are for atoms at rest. Vzz is the tensor's principal value of largest size. A coupling is the size of eQVzz/h, for the isotope's tabulated quadrupole moment Q (Stone, IAEA, INDC(NDS)-0833, 2021).", "Spin–orbit coupling is left out, which can move the gradients at and beside Hf. In our tests it moved some heavy elements' by next to nothing, and Bi's in Bi₂Se₃ by over half."], "caution": "Some of these results are doubtful; see the notes after them.", "structure": {"cell": {"a": 13.527, "b": 4.488, "c": 3.042, "beta": 102.96}, "sites": [["Hf", "4i", 0.3891, 0, 0.1849], ["Nb", "2a", 0, 0, 0], ["Zn", "4i", 0.1973, 0, 0.4661]], "relaxed_in": "r²SCAN", "starting_structure": "a calculated one from the Alexandria database"}, "values": {"sites": {"Hf": {"Vzz_1e21_V_per_m2": -11.4, "asymmetry": 0.4, "isotope": "177Hf", "quadrupole_coupling_size_MHz": 930, "highest_NQR_line_MHz": 196}, "Nb": {"Vzz_1e21_V_per_m2": -11.2, "asymmetry": 0.14, "Vzz_axis": "at 32° to its shortest bond (to Zn)", "isotope": "93Nb", "quadrupole_coupling_size_MHz": 86.6, "highest_NQR_line_MHz": 14.4}, "Zn": {"Vzz_1e21_V_per_m2": 4.9, "asymmetry": 0.56, "isotope": "67Zn", "quadrupole_coupling_size_MHz": 14.5, "highest_NQR_line_MHz": 4.12}}}, "ground_state": {"method": "r²SCAN", "program": "dft", "energy_above_hull_meV_per_atom": 103, "magnetic_order": "none"}, "notes_on_the_results": {"notes": ["By Löwdin's projections, Nb's d orbitals hold 4.70 electrons, and dxy + dx²−y² − (dxz + dyz)/2 − dz² is +0.23, with z along the axis of Vzz. These counts move charge from anions to cations, so they compare only between sites with like neighbours, and to about 0.03 electron. A positive imbalance makes Vzz more positive, but uneven p orbitals, which aren't counted, often outweigh it.", "At Hf and Zn, a coarser mesh of k-points may change the gradient by up to a quarter, or by 0.04 × 10²¹ V/m² where it is small.", "The remaining notes are on the crystal's structure and ground state.", "Started from a learned potential's guess instead, DFT relaxes the crystal into another form, with space group Cmmm and 18.18 Å³ per atom, which is 38 meV per atom lower, and which the energy above the hull doesn't count."]}, "run_times": {"this_property": ["r²SCAN single point with electric field gradients, 2 runs (5 atoms): 11 s (2,176 k-points) and 50 s (4,500 k-points) on 16 vCPUs.", "r²SCAN single point (5 atoms, 960 k-points): 51 s on 4 vCPUs (Intel Xeon).", "Together these used 20 vCPU-minutes."]}}